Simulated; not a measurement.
{"formula": "Y5CuW8O32", "space_group": "C2", "property": "electric field gradients and quadrupole couplings", "method": {"name": "r²SCAN", "program": "dft", "known_error": "In our tests on 74 crystals, 83 quadrupole couplings of various elements lay typically 10% from the measured ones, and within 25% four times in five, though small ones can be far off."}, "notes": ["The gradients are for atoms at rest. Vzz is the tensor's principal value of largest size. A coupling is the size of eQVzz/h, for the isotope's tabulated quadrupole moment Q (Stone, IAEA, INDC(NDS)-0833, 2021). A site's number counts its element's sites in the structure's order.", "Spin–orbit coupling is left out, which can move the gradients at and beside W. In our tests it moved some heavy elements' by next to nothing, and Bi's in Bi₂Se₃ by over half.", "We haven't compared a gradient at W1, W2, W3 and W4 with measurement, so the known error doesn't cover it.", "The remaining notes are on the crystal's structure and ground state.", "r²SCAN puts Cu's and Ag's filled d levels too high, so such a compound's gap is typically 0.8 to 1.5 eV too narrow, and can close."], "caution": "Some of these results are doubtful; see the notes after them.", "structure": {"cell": {"a": 19.16, "b": 5.624, "c": 11.405, "beta": 111.24}, "sites": [["Y", "2a", 0, 0, 0], ["Y", "4c", 0.1445, 0.404, 0.2067], ["Y", "4c", 0.1504, 0.0424, 0.7069], ["Cu", "2b", 0, 0.3801, 0.5], ["W", "4c", 0.0563, 0.5203, 0.8334], ["W", "4c", 0.0572, 0.906, 0.3505], ["W", "4c", 0.1858, 0.8474, 0.0332], ["W", "4c", 0.1897, 0.5876, 0.5403], ["O", "4c", 0.012, 0.3334, 0.133], ["O", "4c", 0.0136, 0.5886, 0.6631], ["O", "4c", 0.0174, 0.0792, 0.6348], ["O", "4c", 0.0171, 0.8129, 0.1759], ["O", "4c", 0.099, 0.6102, 0.0159], ["O", "4c", 0.1071, 0.8453, 0.524], ["O", "4c", 0.1165, 0.1209, 0.3259], ["O", "4c", 0.123, 0.3104, 0.8311], ["O", "4c", 0.128, 0.0724, 0.0702], ["O", "4c", 0.1324, 0.6214, 0.3619], ["O", "4c", 0.1319, 0.8034, 0.8544], ["O", "4c", 0.1345, 0.3725, 0.5824], ["O", "4c", 0.229, 0.6992, 0.1872], ["O", "4c", 0.2364, 0.7479, 0.6933], ["O", "4c", 0.2437, 0.8971, 0.4835], ["O", "4c", 0.2471, 0.5428, 0.9874]], "relaxed_in": "r²SCAN", "starting_structure": "a guess, made by putting other elements into another crystal's structure, and relaxing or resizing it with learned potentials"}, "values": {"sites": {"Y1": {"Vzz_1e21_V_per_m2": -11.0, "asymmetry": 0.1}, "Y2": {"Vzz_1e21_V_per_m2": 3.81, "asymmetry": 0.86}, "Y3": {"Vzz_1e21_V_per_m2": -4.83, "asymmetry": 0.87}, "Cu": {"Vzz_1e21_V_per_m2": 2.94, "asymmetry": 0.58, "Vzz_axis": "at 85° to its shortest bond (to O)", "isotope": "63Cu", "quadrupole_coupling_size_MHz": 15.6, "highest_NQR_line_MHz": 8.24}, "W1": {"Vzz_1e21_V_per_m2": 17.9, "asymmetry": 0.53}, "W2": {"Vzz_1e21_V_per_m2": 17.7, "asymmetry": 0.66}, "W3": {"Vzz_1e21_V_per_m2": 31.5, "asymmetry": 0.95}, "W4": {"Vzz_1e21_V_per_m2": -25.6, "asymmetry": 0.63}, "O1": {"Vzz_1e21_V_per_m2": -2.33, "asymmetry": 0.77, "isotope": "17O", "quadrupole_coupling_size_MHz": 1.44, "highest_NQR_line_MHz": 0.396}, "O2": {"Vzz_1e21_V_per_m2": 3.26, "asymmetry": 0.49, "isotope": "17O", "quadrupole_coupling_size_MHz": 2.02, "highest_NQR_line_MHz": 0.58}, "O3": {"Vzz_1e21_V_per_m2": 3.15, "asymmetry": 0.82, "isotope": "17O", "quadrupole_coupling_size_MHz": 1.95, "highest_NQR_line_MHz": 0.531}, "O4": {"Vzz_1e21_V_per_m2": 2.94, "asymmetry": 0.57, "isotope": "17O", "quadrupole_coupling_size_MHz": 1.82, "highest_NQR_line_MHz": 0.517}, "O5": {"Vzz_1e21_V_per_m2": 2.48, "asymmetry": 0.22, "isotope": "17O", "quadrupole_coupling_size_MHz": 1.54, "highest_NQR_line_MHz": 0.457}, "O6": {"Vzz_1e21_V_per_m2": 2.37, "asymmetry": 0.73, "isotope": "17O", "quadrupole_coupling_size_MHz": 1.47, "highest_NQR_line_MHz": 0.406}, "O7": {"Vzz_1e21_V_per_m2": -1.18, "asymmetry": 0.75, "isotope": "17O", "quadrupole_coupling_size_MHz": 0.73, "highest_NQR_line_MHz": 0.201}, "O8": {"Vzz_1e21_V_per_m2": -1.64, "asymmetry": 0.88, "isotope": "17O", "quadrupole_coupling_size_MHz": 1.01, "highest_NQR_line_MHz": 0.273}, "O9": {"Vzz_1e21_V_per_m2": -3.06, "asymmetry": 0.79, "isotope": "17O", "quadrupole_coupling_size_MHz": 1.89, "highest_NQR_line_MHz": 0.518}, "O10": {"Vzz_1e21_V_per_m2": -4.13, "asymmetry": 0.88, "isotope": "17O", "quadrupole_coupling_size_MHz": 2.56, "highest_NQR_line_MHz": 0.69}, "O11": {"Vzz_1e21_V_per_m2": 4.04, "asymmetry": 0.95, "isotope": "17O", "quadrupole_coupling_size_MHz": 2.5, "highest_NQR_line_MHz": 0.667}, "O12": {"Vzz_1e21_V_per_m2": -2.48, "asymmetry": 0.5, "isotope": "17O", "quadrupole_coupling_size_MHz": 1.54, "highest_NQR_line_MHz": 0.441}, "O13": {"Vzz_1e21_V_per_m2": 3.01, "asymmetry": 0.8, "isotope": "17O", "quadrupole_coupling_size_MHz": 1.86, "highest_NQR_line_MHz": 0.509}, "O14": {"Vzz_1e21_V_per_m2": 3.43, "asymmetry": 0.73, "isotope": "17O", "quadrupole_coupling_size_MHz": 2.12, "highest_NQR_line_MHz": 0.587}, "O15": {"Vzz_1e21_V_per_m2": -1.95, "asymmetry": 0.65, "isotope": "17O", "quadrupole_coupling_size_MHz": 1.21, "highest_NQR_line_MHz": 0.339}, "O16": {"Vzz_1e21_V_per_m2": 1.8, "asymmetry": 0.14, "isotope": "17O", "quadrupole_coupling_size_MHz": 1.12, "highest_NQR_line_MHz": 0.333}}}, "ground_state": {"method": "r²SCAN", "program": "dft", "energy_above_hull_meV_per_atom": 0, "magnetic_order": "none"}, "notes_on_the_results": {"notes": ["By Löwdin's projections, Cu's d orbitals hold 9.74 electrons, and dxy + dx²−y² − (dxz + dyz)/2 − dz² is −0.05, with z along the axis of Vzz. These counts move charge from anions to cations, so they compare only between sites with like neighbours, and to about 0.03 electron. A positive imbalance makes Vzz more positive, but uneven p orbitals, which aren't counted, often outweigh it.", "Where the asymmetry is near 1, Vzz's sign and axis say little."]}, "run_times": {"this_property": ["r²SCAN single point with electric field gradients (46 atoms, 80 k-points): 1.8 min on 16 vCPUs (Intel Xeon).", "r²SCAN single point (46 atoms, 80 k-points): 77 s on 16 vCPUs (Intel Xeon).", "Together these used 49 vCPU-minutes."]}}